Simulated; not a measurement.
{"property": "binding energies and charge levels of a defect pair", "host": "β-Si₃N₄", "formula": "Si3N4", "space_group": "P6_3/m", "defect": "O on a site of N next to P on a site of Si", "symbol": "O_N–P_Si", "method": "The defects' values and the gaps are calculated by DFT, and not measured. The main ones are the hybrid HSE06's, with PBE0's and r²SCAN's beside them where those were obtained. The program is the DFT code, a plane-wave PAW code, at 420 eV, with one mean-value k-point in each supercell. In every functional the cell is held at r²SCAN's lattice, and the host's sites and the distances between them are r²SCAN's. At each charge r²SCAN relaxed many starts in the small cell (sites, bonds made or broken, spins and random moves), and the best of those in the main cell. HSE06 then relaxed the best few at the charges that might be stable, with further starts where a carrier might settle on one atom. PBE0, whose gap is wider, relaxed HSE06's lowest states again. Charged cells have Kumagai and Oba's correction (Phys. Rev. B 89, 195205), by our own code, with the static permittivity. Band edges are the perfect crystal's in the same functional, a hybrid's from a coarse mesh plus r²SCAN's change to a fine one, and they aren't shifted to the measured gap. As a check of the size, r²SCAN's lowest structures were relaxed again in the large cell. There is no spin–orbit coupling, dispersion term or vibrational energy. Each run's spin is collinear and fixed. Open shells with no net spin were tried only on dangling bonds in a covalent crystal, or where some moments had turned over by themselves. Holes on separate anions were mostly tried only with parallel spins, so their net spin is undecided.", "known_error": "Against 60 measured levels of pairs, most of them in Si and none a deep one in an oxide, this method's HSE06 missed by 0.09 eV on average and by at most 0.42, so close levels or spins may be in the wrong order, and 14 of the 60 came out metastable or at or beyond a band's edge. Against 18 measured binding energies HSE06 missed by 0.21 eV on average and by at most 0.74, nearly always binding too strongly. Other functionals' values weren't checked against measurements. Levels in wide-gap oxides and nitrides are probably less sure, since they move with the share of exact exchange. The large cell moved about 95% of r²SCAN's levels and bindings by 0.09 eV or less, though it tends to move a layered host's further. Searching 61 defects again, with three times the random moves, found a lower state in HSE06 for 5 of them, by 0.2 to 0.5 eV, and at 7 of 183 stable charges.", "definitions": "The two parts are nearest neighbours of their kinds of site, and an interstitial lies beside its partner or on an atom beside it. A binding energy is the separate parts' energy less the pair's, so it's positive where they attract. At a fixed charge the parts share it in the cheapest way that their counted states allow, which may leave a hole (h⁺) or an electron (e⁻) to the crystal. At a given Fermi level each has its own stable charge, and electrons come and go at that level. A neutral defect is the lowest of its neutral state and its charged ones with their carriers given to the crystal, at the band's edge or self-trapped. Each charge has the lowest sites, shape and spin that were found for it, so a level may join states on unlike sites. Levels are thermodynamic. Stable charges, structures and unlabelled values are HSE06's. A level at or just beyond an edge is of a localised state, and may lie inside the real gap, above all where HSE06's is too narrow. Another functional's values are for the same charges, from its own valence band, and may lie outside its own gap. They're left out where no such state was obtained in it, or its lowest isn't counted. A state isn't counted if a carrier has over 30% of its weight spread on the far half of the atoms, so shallow, hydrogen-like levels are missing, and such a donor or acceptor shows as charged across the gap. Nor is one in which the host breaks down at an extreme charge, by joining its anions with more holes than the parts bring or by further atoms leaving their sites, though most that have a milder charge's shape do count, as do most pairs with v_O at +2. Such states weren't searched in full. A state's energy is its cell's less the perfect cell's, with its electrons exchanged at the valence band's top and no reservoir for its atoms. Its nearest atoms are in Å from its middle. An atom's moment is the spin in its share of the cell, which can be a neighbour's dangling bond's. A small v is a vacancy.", "notes_with_values_in_HSE06_unless_they_name_another_method": ["Some of these results are doubtful; see the notes after them."], "band_gap_eV": {"HSE06": 5.78, "PBE0": 6.54, "r2SCAN": 4.99}, "binding_energies": {"at_fixed_charge": [{"reaction": "O_N(+1) + P_Si(+1) → O_N–P_Si(+2)", "binding_eV": {"HSE06": -1.29, "PBE0": -1.3, "r2SCAN": -1.28, "r2SCAN_in_the_large_cell": -1.29}}, {"reaction": "O_N(-1) + P_Si(+1) → O_N–P_Si(0)", "binding_eV": {"HSE06": 3.01, "PBE0": 3.01, "r2SCAN": 3.05, "r2SCAN_in_the_large_cell": 3.05}}, {"reaction": "O_N(-1) + P_Si(-1) → O_N–P_Si(-2)", "binding_eV": {"HSE06": 1.98, "PBE0": 1.99, "r2SCAN": 2.0, "r2SCAN_in_the_large_cell": 1.99}}, {"reaction": "O_N(-1) + P_Si(-3) → O_N–P_Si(-4)", "binding_eV": {"HSE06": 1.13, "PBE0": 1.13, "r2SCAN": 1.11, "r2SCAN_in_the_large_cell": 1.14}}], "by_fermi_level_in_HSE06": [{"fermi_level": "the valence band's top", "reaction": "O_N(+1) + P_Si(+1) → O_N–P_Si(+2)", "binding_eV": {"HSE06": -1.29}}, {"fermi_level": "mid-gap", "reaction": "O_N(+1) + P_Si(+1) + 2 e⁻ → O_N–P_Si(0)", "binding_eV": {"HSE06": 0.88}}, {"fermi_level": "the conduction band's bottom", "reaction": "O_N(-3) + P_Si(-3) → O_N–P_Si(-4) + 2 e⁻", "binding_eV": {"HSE06": -0.05}}], "between_neutral_defects_in_HSE06": {"binding_eV": {"HSE06": 3.98}, "with_their_carriers_in_the_crystal": []}, "further_apart_in_r2SCAN": {"charge": 2, "about": "Some pairings beyond nearest neighbours, on the nearest pair's kinds of site, each relaxed once at its spin, with no search. A negative energy means that it's bound more strongly.", "pairings": [{"sites_apart_Å": 3.38, "energy_above_the_nearest_pair_eV": {"r2SCAN": -0.79}}, {"sites_apart_Å": 3.91, "energy_above_the_nearest_pair_eV": {"r2SCAN": -0.8}}]}}, "stable_charges_in_HSE06": [2, 0, -2, -4], "charge_transition_levels": [{"transition": "(+2/0)", "above_valence_band_eV": {"HSE06": 1.8, "PBE0": 2.18, "r2SCAN": 1.16, "r2SCAN_in_the_large_cell": 1.15}, "below_conduction_band_in_HSE06_eV": 3.98}, {"transition": "(0/-2)", "above_valence_band_eV": {"HSE06": 4.53, "PBE0": 4.91, "r2SCAN": 3.86, "r2SCAN_in_the_large_cell": 3.87}, "below_conduction_band_in_HSE06_eV": 1.25}, {"transition": "(-2/-4)", "above_valence_band_eV": {"HSE06": 5.41, "PBE0": 5.8, "r2SCAN": 4.76, "r2SCAN_in_the_large_cell": 4.76}, "below_conduction_band_in_HSE06_eV": 0.36}], "levels_of_metastable_charges_between": [{"transition": "(+2/+1)", "above_valence_band_eV": {"HSE06": 2.03, "r2SCAN": 1.3}, "below_conduction_band_in_HSE06_eV": 3.75}, {"transition": "(+1/0)", "above_valence_band_eV": {"HSE06": 1.57, "r2SCAN": 1.02}, "below_conduction_band_in_HSE06_eV": 4.21}, {"transition": "(0/-1)", "above_valence_band_eV": {"HSE06": 4.81, "r2SCAN": 4.07}, "below_conduction_band_in_HSE06_eV": 0.97}, {"transition": "(-1/-2)", "above_valence_band_eV": {"HSE06": 4.25, "r2SCAN": 3.66}, "below_conduction_band_in_HSE06_eV": 1.52}, {"transition": "(-3/-4)", "above_valence_band_eV": {"HSE06": 4.87, "r2SCAN": 4.29}, "below_conduction_band_in_HSE06_eV": 0.91}], "parts_alone": {"O_N": {"stable_charges_in_HSE06": [1, -1, -3], "charge_transition_levels": [{"transition": "(+1/-1)", "above_valence_band_eV": {"HSE06": 3.95, "PBE0": 4.34, "r2SCAN": 3.32, "r2SCAN_in_the_large_cell": 3.32}, "below_conduction_band_in_HSE06_eV": 1.83}, {"transition": "(-1/-3)", "above_valence_band_eV": {"HSE06": 5.18, "PBE0": 5.57, "r2SCAN": 4.53, "r2SCAN_in_the_large_cell": 4.54}, "below_conduction_band_in_HSE06_eV": 0.59}], "levels_of_metastable_charges_between": [{"transition": "(+1/0)", "above_valence_band_eV": {"HSE06": 4.14, "PBE0": 4.53, "r2SCAN": 3.44, "r2SCAN_in_the_large_cell": 3.43}, "below_conduction_band_in_HSE06_eV": 1.63}, {"transition": "(0/-1)", "above_valence_band_eV": {"HSE06": 3.75, "PBE0": 4.14, "r2SCAN": 3.21, "r2SCAN_in_the_large_cell": 3.21}, "below_conduction_band_in_HSE06_eV": 2.02}, {"transition": "(-2/-3)", "above_valence_band_eV": {"HSE06": 4.42, "r2SCAN": 3.74}, "below_conduction_band_in_HSE06_eV": 1.36}]}, "P_Si": {"stable_charges_in_HSE06": [1, -1, -3], "charge_transition_levels": [{"transition": "(+1/-1)", "above_valence_band_eV": {"HSE06": 4.02, "PBE0": 4.4, "r2SCAN": 3.34, "r2SCAN_in_the_large_cell": 3.34}, "below_conduction_band_in_HSE06_eV": 1.76}, {"transition": "(-1/-3)", "above_valence_band_eV": {"HSE06": 4.99, "PBE0": 5.38, "r2SCAN": 4.32, "r2SCAN_in_the_large_cell": 4.34}, "below_conduction_band_in_HSE06_eV": 0.79}], "levels_of_metastable_charges_between": [{"transition": "(+1/0)", "above_valence_band_eV": {"HSE06": 4.73, "r2SCAN": 4.01}, "below_conduction_band_in_HSE06_eV": 1.05}, {"transition": "(0/-1)", "above_valence_band_eV": {"HSE06": 3.31, "r2SCAN": 2.67}, "below_conduction_band_in_HSE06_eV": 2.47}, {"transition": "(-1/-2)", "above_valence_band_eV": {"HSE06": 5.28, "PBE0": 5.67, "r2SCAN": 4.54, "r2SCAN_in_the_large_cell": 4.56}, "below_conduction_band_in_HSE06_eV": 0.49}, {"transition": "(-2/-3)", "above_valence_band_eV": {"HSE06": 4.7, "PBE0": 5.08, "r2SCAN": 4.1, "r2SCAN_in_the_large_cell": 4.12}, "below_conduction_band_in_HSE06_eV": 1.08}]}}, "states": [{"method": "HSE06", "charge": 2, "stable_for_fermi_levels_eV": [0.0, 1.8], "net_spin_μB": 0, "structure": "One P lies on a 4-fold site of Si, with 3 N at 1.62 to 1.63 Å and 1 O at 1.71 Å. One O lies on a 3-fold site of N, with 1 P at 1.71 Å and 2 Si at 1.87 to 1.89 Å. Those two atoms are 1.71 Å apart.", "energy_eV": {"HSE06": -303.073}, "of_which_Kumagai_Oba_correction_eV": 0.856, "nearest_atoms": ["P 0.79 0.34 0.00", "O -0.79 -0.34 0.00", "N 1.51 -0.14 1.37", "N 1.51 -0.14 -1.37", "N 0.52 1.95 0.00", "Si -2.32 0.73 0.00", "Si -1.07 -2.21 0.00"], "next_state_found": {"method": "HSE06", "higher_by_eV": {"HSE06": 0.08}, "net_spin_μB": 0, "structure": "One O lies on a 3-fold site of N, with 1 P at 1.58 Å and 1 Si at 1.73 Å. One P lies on a 4-fold site of Si, with 1 O at 1.58 Å and 3 N at 1.63 to 1.65 Å. Those two atoms are 1.58 Å apart. Of the host's other atoms, these have drawn together: Si–N from 3.11 to 1.95 Å."}}, {"method": "HSE06", "charge": 1, "stable_for_fermi_levels_eV": null, "net_spin_μB": 1, "structure": "One P lies between the sites, with 3 N at 1.64 to 1.66 Å. One O lies on a 3-fold site of N, with 2 Si at 1.64 Å. A 4-fold site of Si is empty, 1.11 Å from the P and 1.93 Å from the O. Those two atoms are 3.04 Å apart. Its largest moments, in μB, are 0.53 on P, 0.13 on N, 0.10 on N and 0.10 on N.", "energy_eV": {"HSE06": -301.045}, "of_which_Kumagai_Oba_correction_eV": 0.211}, {"method": "HSE06", "charge": 0, "stable_for_fermi_levels_eV": [1.8, 4.53], "net_spin_μB": 0, "structure": "One P lies between the sites, with 3 N at 1.72 to 1.77 Å. One O lies on a 3-fold site of N, with 2 Si at 1.63 to 1.64 Å. A 4-fold site of Si is empty, 1.41 Å from the P and 1.95 Å from the O. Those two atoms are 3.35 Å apart.", "energy_eV": {"HSE06": -299.476}, "of_which_Kumagai_Oba_correction_eV": 0, "nearest_atoms": ["P -0.04 -1.58 0.00", "O 0.14 1.76 0.00", "Si 1.70 2.25 0.00", "Si -1.26 2.61 0.00", "N 1.52 -0.86 0.00", "N -0.85 -0.86 1.39", "N -0.85 -0.86 -1.39"]}, {"method": "HSE06", "charge": -1, "stable_for_fermi_levels_eV": null, "net_spin_μB": 1, "structure": "One P lies between the sites, with 2 N at 1.74 to 1.76 Å. One O lies on a 3-fold site of N, with 2 Si at 1.63 Å. A 4-fold site of Si is empty, 1.67 Å from the P and 1.95 Å from the O. Those two atoms are 3.58 Å apart. Its largest moments, in μB, are 0.56 on P and 0.10 on N.", "energy_eV": {"HSE06": -294.667}, "of_which_Kumagai_Oba_correction_eV": 0.211}, {"method": "HSE06", "charge": -2, "stable_for_fermi_levels_eV": [4.53, 5.41], "net_spin_μB": 0, "structure": "One P lies between the sites, with 2 N at 1.78 to 1.79 Å and 1 Si at 2.23 Å. One O lies on a 3-fold site of N, with 2 Si at 1.63 Å. A 4-fold site of Si is empty, 1.80 Å from the P and 1.96 Å from the O. Those two atoms are 3.66 Å apart.", "energy_eV": {"HSE06": -290.415}, "of_which_Kumagai_Oba_correction_eV": 0.831, "nearest_atoms": ["P 1.46 1.01 -0.36", "O -1.63 -0.89 0.18", "Si -2.82 0.22 0.18", "Si -1.64 -2.51 0.19", "N 1.13 -0.46 -1.31", "N -0.12 1.64 0.22", "N 1.03 -0.79 1.78", "Si 0.07 2.49 -1.28"]}, {"method": "HSE06", "charge": -3, "stable_for_fermi_levels_eV": null, "net_spin_μB": 1, "structure": "One P lies between the sites, with 1 N at 1.79 Å and 1 Si at 2.35 Å. One O lies on a 3-fold site of N, with 2 Si at 1.62 to 1.63 Å. A 4-fold site of Si is empty, 2.32 Å from the P and 1.95 Å from the O. Those two atoms are 4.20 Å apart. Its largest moments, in μB, are 0.65 on P.", "energy_eV": {"HSE06": -284.457}, "of_which_Kumagai_Oba_correction_eV": 1.791}, {"method": "HSE06", "charge": -4, "stable_for_fermi_levels_eV": [5.41, 5.77], "net_spin_μB": 0, "structure": "One P lies between the sites, with 1 N at 1.87 Å and 1 Si at 2.24 Å. One O lies on a 3-fold site of N, with 2 Si at 1.62 to 1.63 Å. A 4-fold site of Si is empty, 2.41 Å from the P and 1.96 Å from the O. Those two atoms are 4.29 Å apart.", "energy_eV": {"HSE06": -279.588}, "of_which_Kumagai_Oba_correction_eV": 3.164, "nearest_atoms": ["P 0.31 -2.21 0.00", "O -0.03 2.08 0.00", "Si 1.52 2.55 0.00", "Si -1.45 2.87 0.00", "N 1.42 -0.70 0.01", "N -1.34 -0.19 1.62", "N -1.34 -0.18 -1.62", "Si 2.14 -3.50 0.00"], "next_state_found": {"method": "HSE06", "higher_by_eV": {"HSE06": 0.25}, "net_spin_μB": 0, "structure": "One O lies 0.35 Å from a 3-fold site of N, with 2 Si at 1.62 to 1.64 Å. One P lies between the sites, with 1 N at 1.86 Å and 1 Si at 2.24 Å. A 4-fold site of Si is empty, 2.05 Å from the O and 2.41 Å from the P. Those two atoms are 3.01 Å apart."}}, {"method": "HSE06", "charge": -5, "stable_for_fermi_levels_eV": null, "net_spin_μB": 1, "structure": "One O lies 0.56 Å from a 3-fold site of N, with 2 Si at 1.58 to 1.70 Å. One P lies between the sites, with 3 Si at 2.25 to 2.51 Å, 2 N at 2.54 to 2.63 Å and 1 O at 2.80 Å. A 4-fold site of Si is empty, 2.20 Å from the O and 2.30 Å from the P. Those two atoms are 2.80 Å apart. Of the host's other atoms, these have drawn together: N–Si from 3.11 to 1.78 Å and Si–N from 3.11 to 2.02 Å. Of the host's other atoms, these have drawn apart: Si–N from 1.73 to 2.46 Å. Its largest moments, in μB, are 0.50 on P, 0.16 on N and 0.12 on N.", "energy_eV": {"HSE06": -273.201}, "of_which_Kumagai_Oba_correction_eV": 4.88}, {"method": "HSE06", "charge": -6, "stable_for_fermi_levels_eV": null, "net_spin_μB": 0, "structure": "One O lies 0.53 Å from a 3-fold site of N, with 2 Si at 1.58 to 1.72 Å. One P lies between the sites, with 3 Si at 2.24 to 2.26 Å, 1 N at 2.62 Å and 1 O at 2.84 Å. A 4-fold site of Si is empty, 2.18 Å from the O and 2.42 Å from the P. Those two atoms are 2.84 Å apart. Of the host's other atoms, these have drawn together: N–Si from 3.11 to 1.77 Å and Si–N from 3.11 to 1.86 Å. Of the host's other atoms, these have drawn apart: Si–N from 1.73 to 2.52 Å.", "energy_eV": {"HSE06": -268.045}, "of_which_Kumagai_Oba_correction_eV": 6.875}], "search": {"charges_tried": [-8, -7, -6, -5, -4, -3, -2, -1, 0, 1, 2, 3, 4], "r2SCAN_relaxations_in_the_small_cell": 780, "r2SCAN_relaxations_in_the_main_cell": 73, "HSE06_relaxations": 30}, "host_crystal": {"lattice": "relaxed in r²SCAN", "primitive_cell_Å": ["0.0000 0.0000 -2.9056", "3.8027 -6.5865 0.0000", "-7.6055 0.0000 0.0000"], "atoms_Å": ["Si -4.0126 -3.9121 -2.1792", "Si 0.2099 -2.6744 -0.7264", "Si 1.3817 -5.4311 -0.7264", "Si -5.1844 -1.1554 -2.1792", "Si -2.2112 -1.5190 -2.1792", "Si -1.5916 -5.0676 -0.7264", "N -3.8027 -2.1955 -2.1792", "N 0.0000 -4.3910 -0.7264", "N -2.4278 -4.6168 -2.1792", "N -1.3750 -1.9697 -0.7264", "N -4.8211 -4.4109 -0.7264", "N 1.0184 -2.1756 -2.1792", "N 1.4094 -6.3806 -2.1792", "N -5.2121 -0.2059 -0.7264"], "static_permittivity_in_r2SCAN_xx_yy_zz": [7.7, 7.7, 7.7], "supercells": {"small": {"atoms": 84, "nearest_image_Å": 9.6}, "main": {"atoms": 168, "nearest_image_Å": 13.2, "matrix": [[0, 2, 1], [0, 1, -1], [-4, -1, 0]], "k_point": [0.105, -0.188, -0.292]}, "large": {"atoms": 336, "nearest_image_Å": 16.3}}}, "notes_on_the_results": {"notes_with_values_in_HSE06_unless_they_name_another_method": ["O_N–P_Si(-4) has more electrons than such parts usually hold, near the conduction band, so some may be the host's own.", "O_N–P_Si(-4) has a charge correction of 3.2 eV, so its energy is less sure.", "O_N–P_Si(-4) fits a point charge poorly, so its correction may be off by 0.2 eV, by a rough estimate.", "O_N(0) has more of the host's atoms off their sites than at +1, so its further carriers may be held by the rearranged host as much as by the defect.", "O_N(-1) has more of the host's atoms off their sites than at +1, so its further carriers may be held by the rearranged host as much as by the defect.", "O_N(-3) has more of the host's atoms off their sites than at +1, so its further carriers may be held by the rearranged host as much as by the defect.", "O_N(-3) has more electrons than such parts usually hold, near the conduction band, so some may be the host's own.", "P_Si(-3) has more electrons than such parts usually hold, near the conduction band, so some may be the host's own."]}, "run_times": ["search of many r²SCAN relaxations, four at a time, in the small cell, 17 runs (84 atoms): 482 to 1,435 s each on 16 vCPUs (AMD EPYC).", "r²SCAN relaxation, in the main cell, 76 runs: 39 to 297 s each on 8 vCPUs (AMD EPYC, Intel Xeon).", "HSE06 band edges, in the primitive cell (14 atoms): 13 s on 32 vCPUs (AMD EPYC).", "r²SCAN band edges, in the primitive cell, 2 runs (14 atoms): 4 to 16 s each on 32 vCPUs (AMD EPYC).", "HSE06 relaxation, in the main cell, 31 runs: 5 to 15 s each on one H100.", "r²SCAN relaxation, in the large cell: 35 s on 32 vCPUs (AMD EPYC).", "r²SCAN relaxation, in the large cell, 5 runs: 5 to 6 s each on one H100.", "PBE0 relaxation, in the main cell, 6 runs: 5 s each on one H100.", "PBE0 band edges, in the primitive cell (14 atoms): 11 s on 32 vCPUs (AMD EPYC)."]}